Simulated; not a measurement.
{"formula": "Ca3SbP", "space_group": "Pmmn", "property": "band gap", "method": {"name": "HSE06, without phonons or spin–orbit coupling, but for the values that name the coupling", "program": "dft", "known_error": "In our tests on 150 semiconductors to which it gave 1 to 4 eV, HSE06 missed the measured gap by 0.3 eV on average, and was up to about 1 eV too narrow in ionic ones."}, "notes": ["The change that spin–orbit coupling makes to the gap is from HSE06 made self-consistent with it.", "In our tests on 16 gaps under 4 eV, HSE06 with the coupling was 0.2 eV narrower than measured on average, and it can be 1 eV narrower in an ionic crystal."], "structure": {"origin_choice": 2, "cell": {"a": 4.484, "b": 7.081, "c": 8.998}, "sites": [["Ca", "2a", 0.25, 0.25, 0.0741], ["Ca", "4e", 0.25, 0.0103, 0.6591], ["Sb", "2b", 0.25, 0.75, 0.1515], ["P", "2a", 0.25, 0.25, 0.3947]], "relaxed_in": "r²SCAN+rVV10", "starting_structure": "a calculated one from the Alexandria database"}, "values": {"band_gap_eV": 1.29, "gap_type": "direct", "valence_top_at": "Γ", "conduction_bottom_at": "Γ", "least_direct_gap_eV": 1.29, "band_gap_with_spin_orbit_eV": 1.23, "least_direct_gap_with_spin_orbit_eV": 1.23}, "ground_state": {"method": "r²SCAN+rVV10", "program": "dft", "energy_above_hull_meV_per_atom": 0, "band_gap_eV": 1.03, "band_gap_with_spin_orbit_eV": 0.97, "magnetic_order": "none"}, "run_times": {"this_property": ["HSE06 single point with band energies (10 atoms, 72 k-points, bands at 5 k-points): 30 s on 16 vCPUs (AMD EPYC).", "HSE06 single point (10 atoms, 18 k-points): 9 s on 16 vCPUs (AMD EPYC).", "HSE06+SOC single point (10 atoms, 18 k-points): 34 s on 16 vCPUs (AMD EPYC).", "Together these used 19 vCPU-minutes."]}}